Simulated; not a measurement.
{"formula": "MnTi2GeO6", "space_group": "R3", "property": "Bader charges", "method": {"name": "r²SCAN+U (U = 1.7 eV on Mn and 1.4 eV on Ti), with Bader's analysis of the density", "program": "our DFT code", "known_error": "In our tests on over 100 crystals, our DFT code's and VASP's mean charges of an element differed by 0.01 e in the median, and by about 0.3 e at most, in perchlorates, where our DFT code's match a calculation with all the electrons."}, "notes": ["A Bader charge is not an oxidation state: in a salt it's usually smaller, and in an alloy it also counts how the atoms share the space.", "Our own script averages the atoms' charges, and gives any maximum of the density on a bond between two like atoms of a non-metal or metalloid to those atoms.", "The remaining notes are on the crystal's structure and ground state.", "In our tests on oxides, the gap in r²SCAN with a U missed measured ones by 0.5 eV on average, and was about as often too wide as too narrow.", "r²SCAN+U can choose the wrong magnetic order, or give one to a crystal that really has none."], "structure": {"cell": {"a": 5.102, "c": 15.577}, "sites": [["Mn", "3a", 0, 0, 0], ["Ti", "3a", 0, 0, 0.2087], ["Ti", "3a", 0, 0, 0.5208], ["Ge", "3a", 0, 0, 0.7392], ["O", "9b", 0.0104, 0.3666, 0.7883], ["O", "9b", 0.0209, 0.6817, 0.2606]], "relaxed_in": "r²SCAN+U (U = 1.7 eV on Mn and 1.4 eV on Ti)", "starting_structure": "a calculated one, made by putting other elements into a structure from the Materials Project or the Crystallography Open Database and relaxing it with the learned potential PET-OMat"}, "values": {"mean_charges_e": {"Mn": 1.57, "Ti": 2.34, "Ge": 1.41, "O": -1.28}, "mean_basin_volumes_Å3": {"Mn": 10.8, "Ti": 6.9, "Ge": 13.9, "O": 13.1}}, "ground_state": {"method": "r²SCAN+U", "program": "our DFT code", "energy_above_hull_meV_per_atom": 142, "magnetic_order": "antiferromagnetic"}, "run_times": {"this_property": ["Our DFT code, r²SCAN+U single point with Bader charges (20 atoms, 200 k-points, spin-polarised): 80 s on 16 vCPUs (AMD EPYC)."]}}